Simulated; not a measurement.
{"formula": "V3W3Cr2", "space_group": "Immm", "property": "magnetic ground state among collinear orders", "method": {"name": "r²SCAN", "program": "dft", "known_error": "On metals of V to Ni other than oxides and halides in our tests, it told rightly whether a magnet has a net moment or is an antiferromagnet in 82 of 96, made strong magnets' net moments 14% too large on average, and gave moments to 13 of 22 that have no magnetic order. Its competing phases and elements may have used any of our builds. Put on one zero, their energies agreed within 0.13 meV per atom in nine of ten, but about one magnetic run in fifty ended in another state."}, "notes": ["The moments are spins alone, and a site's is that within a sphere whose radius is about 0.4 of its atom's shortest bond.", "A label such as V2 counts that element's sites, in the structure's order.", "The values with spin–orbit coupling rest on a further run, with no atom moved and the spins started along c. All the others leave it out.", "r²SCAN puts the magnetic metals Cr, Fe and Co too low in energy beside many of their compounds, so one that has been made can seem unstable, most of all where that element is among its competing phases.", "Plain r²SCAN's moments in the antiferromagnetic metals that we tested were about right where the measured ones are large, but 1 to 2 μB too high where those are about 2 μB or less. Plain r²SCAN also gives moments, small or large, to many metals that have no magnetic order."], "structure": {"cell": {"a": 4.242, "b": 4.297, "c": 12.145}, "sites": [["V", "2a", 0, 0, 0], ["V", "4j", 0.5, 0, 0.3718], ["W", "2c", 0.5, 0.5, 0], ["W", "4j", 0.5, 0, 0.1299], ["Cr", "4i", 0, 0, 0.2491]], "relaxed_in": "r²SCAN", "starting_structure": "a calculated one from the Alexandria database"}, "values": {"magnetic_order": "antiferromagnetic", "kind_of_order_is_decided_in_this_method": false, "net_moment_μB_per_formula_unit": 0.0, "site_moments_μB": {"V2": [0.58, -0.58], "W2": [0.15, -0.15], "Cr": [0.73, -0.73]}, "with_spin_orbit": {"sizes_of_spin_moments_μB": {"V": {"from": 0.0, "to": 0.5}, "Cr": 0.63}}, "without_it_on_the_same_k_points": {"sizes_of_spin_moments_μB": {"V": {"from": 0.0, "to": 0.52}, "Cr": 0.65}}}, "ground_state": {"method": "r²SCAN", "program": "dft", "energy_above_hull_meV_per_atom": 65}, "notes_on_the_results": {"notes": ["The magnetic order is undecided, since the lowest states are too close to rank with confidence. The values are for one of them. Spins are opposed in all of the Cr–V2 pairs at 2.60 Å and in none of the Cr–Cr pairs at 3.02 Å. The spins form alternating (001) layers, 1.5 to 3.1 Å apart. DFT often gives a metal weak moments that the real one lacks, so this one's may not be real.", "This is the lowest state found from 17 collinear starts. With the two compared states relaxed and with the full k-points, this state lies 0.9 meV per magnetic atom below the state without moments. The atoms that count as magnetic here are 2/3 of the V and all of the Cr."]}}